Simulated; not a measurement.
{"formula": "KSi2P3", "space_group": "C2/c", "property": "relaxed structure and ground state", "method": {"name": "RPBE", "program": "dft", "in_general": "The crystal is relaxed with density functional theory in a plane-wave PAW code, using RPBE, a GGA functional, with spin. DFT starts from a learned potential's guess (PET-MAD or PET-OMat) where that lies near the starting structure, and from the starting structure too where the guess goes far. A few collinear magnetic orders are tried wherever a moment survives, and the relaxation keeps the starting symmetry unless such an order lowers it. All this is at 0 K, for perfectly ordered crystals, without zero-point energy, spin–orbit coupling, a Hubbard U or long-range dispersion forces."}, "values": {"volume_Å3_per_atom": 23.95, "density_g_per_cm3": 2.17, "formation_energy_eV_per_atom": -0.358, "band_gap_eV": 1.08, "least_direct_gap_eV": 1.18, "magnetic_order": "none"}, "structure": {"cell": {"a": 10.312, "b": 10.312, "c": 21.776, "beta": 96.81}, "sites": [["K", "8f", 0.0787, 0.1879, 0.0659], ["K", "8f", 0.1708, 0.4372, 0.4339], ["Si", "4e", 0, 0.0601, 0.25], ["Si", "4e", 0, 0.565, 0.25], ["Si", "8f", 0.0304, 0.1875, 0.8713], ["Si", "8f", 0.2198, 0.4375, 0.6294], ["Si", "8f", 0.2475, 0.1875, 0.75], ["P", "8f", 0.0796, 0.3129, 0.5674], ["P", "8f", 0.102, 0.4305, 0.1862], ["P", "8f", 0.116, 0.0551, 0.6847], ["P", "8f", 0.134, 0.1945, 0.3138], ["P", "8f", 0.1487, 0.3198, 0.8153], ["P", "8f", 0.1711, 0.0622, 0.9327]], "relaxed_in": "RPBE", "starting_structure": "a measured one from the Crystallography Open Database", "before_relaxation": {"space_group": "C2/c", "cell": {"a": 10.133, "b": 10.138, "c": 21.118, "beta": 96.88}, "sites": [["K", "8f", 0.079, 0.1879, 0.067], ["K", "8f", 0.1706, 0.4373, 0.433], ["Si", "4e", 0, 0.061, 0.25], ["Si", "4e", 0, 0.564, 0.25], ["Si", "8f", 0.031, 0.1875, 0.8736], ["Si", "8f", 0.2192, 0.4375, 0.6266], ["Si", "8f", 0.2484, 0.1877, 0.75], ["P", "8f", 0.0787, 0.3125, 0.5639], ["P", "8f", 0.1013, 0.4301, 0.1847], ["P", "8f", 0.1156, 0.0556, 0.6838], ["P", "8f", 0.134, 0.1953, 0.3153], ["P", "8f", 0.1488, 0.3195, 0.8164], ["P", "8f", 0.1718, 0.0623, 0.9361]]}}, "measured": ["Measured at an unlisted temperature: a = 10.133 Å, b = 10.138 Å, c = 21.118 Å and β = 96.88° (Feng et al., Journal of Solid State Chemistry, 2013; COD 1562574). The relaxed volume is 6.8% larger. In the measured cell, the relaxed fractional coordinates put every atom within 0.08 Å of its measured place."], "notes_on_the_results": {"notes": ["Relaxed KSi₂P₃: space group C2/c, 48 atoms in the primitive cell, 23.95 Å³ per atom, 2.17 g/cm³", "Neighbours: K1 and K2 have 8 P at 3.41 to 3.65 Å and 2 K at 3.64 to 3.65 Å. Si1, Si2 and Si5 have 4 P at 2.29 to 2.30 Å [SiP₄ tetrahedron, angles 105 to 118°]. Si3 and Si4 have 4 P at 2.26 to 2.28 Å [SiP₄ tetrahedron, angles 107 to 116°]. P1 and P6 have 2 Si at 2.26 Å (108° apart) and 4 K at 3.41 to 3.65 Å. P2, P3, P4 and P5 have 3 Si at 2.28 to 2.30 Å and 2 K at 3.59 to 3.61 Å. The shortest Si–Si distance is 3.61 Å.", "Formation energy: −0.358 eV per atom, from bcc K (space group Im-3m), Si (space group Fd-3m) and black P (space group Cmce; measured enthalpies usually start from red P or else from white P, which lies higher).", "Magnetism: no moments survive from a start with parallel spins.", "Band gap (RPBE): 1.08 eV, indirect, from a point near k = (0.27, 0.27, 0) to Γ. At their nearest, the two edges' k-points lie 0.23 Å⁻¹ apart. The least direct gap is 1.18 eV, at a point near k = (0.03, 0, −0.3). Here k is in the reciprocal axes of the conventional cell."]}, "run_times": {"this_calculation": ["The learned potential PET-MAD, first guess at the structure, which DFT may not use (48 atoms): 13 s on 4 vCPUs (AMD EPYC).", "RPBE single point (48 atoms, 15 k-points, spin-polarised): 14 s on 16 vCPUs (AMD EPYC).", "RPBE relaxation, 3 runs (48 atoms): from 17 s (15 k-points, 5 steps) to 40 s (15 k-points, 6 steps) on 16 vCPUs, summing to 76 s.", "RPBE single point with band energies, 6 runs (48 atoms, 15 k-points): from 8 s (bands at 7 k-points) to 34 s (bands at 41 k-points) on 16 vCPUs, summing to 1.9 min.", "Together these used 55 vCPU-minutes."]}}